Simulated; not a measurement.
{"formula": "Sc2Rh5GeB2", "space_group": "P4/mbm", "property": "Seebeck coefficient against doping and temperature", "of": {"carriers": "electrons"}, "method": {"name": "Boltzmann equation at a constant relaxation time, on HSE06's bands with spin–orbit coupling, as our own script fitted them to its levels and r²SCAN's", "program": "The DFT code and BoltzTraP2 26.3.1", "known_error": "In our tests on five undoped semimetals at 300 K, it had the wrong sign in two, and missed the measured coefficients by 8 to 79 μV/K, while it gave another, Fe₂VAl, a false gap of about 1 eV. In later tests with the DFT code on ScAs and WSi₂, whose bands overlap by over 1 eV, it had the right signs, and missed their small coefficients by up to 7 μV/K. Our only test on a doped crystal whose bands overlap by over 0.1 eV in r²SCAN was Cu₃SbSe₄, which is really a semiconductor, and there it missed measured coefficients by up to 370 μV/K. Our checks add no k-points between the lines that a note describes, so a value can occasionally be off by several times what they show, above all where many bands cross near an edge, as in a supercell."}, "notes": ["Each mass is that of one parabolic band with as many electrons and the same conductivity or Seebeck coefficient. Those are of the electrons alone, and count the undoped crystal's own among them.", "The values without an axis are for grains of all orientations side by side.", "While one sign of carrier conducts, the coefficient depends on how the relaxation time changes with energy, and not on its length. The second set of values has scattering in proportion to the density of states, which in doped crystals missed measurements by more, nearly always falling short, and sometimes had the wrong sign. Among undoped semimetals it had the measured sign in CoSi, NbP, NbAs, TaAs and ScAs, but on r²SCAN's bands not in Fe₂VAl.", "Doping only moves the Fermi level in the static crystal's bands, which is crude at 10²¹ per cm³. Phonon drag and polarons are left out, and whether the crystal can be so doped or so heated isn't calculated."], "caution": "Some of these results are doubtful; see the notes after them.", "values": {"net_doping_per_cm3": [1e+18, 1e+19, 1e+20, 1e+21], "seebeck_coefficient_microvolt_per_K": {"300 K": [-12, -12, -12, -9], "600 K": [-21, -21, -21, -19], "900 K": [-28, -28, -28, -27]}, "seebeck_coefficient_with_scattering_by_density_of_states_microvolt_per_K": {"300 K": [-4, -4, -3, -1], "600 K": [-11, -11, -10, -4], "900 K": [-19, -19, -18, -10]}, "seebeck_coefficient_by_axis_microvolt_per_K": {"a": {"300 K": [-5, -5, -4, 1], "600 K": [-10, -10, -9, -5], "900 K": [-13, -13, -13, -15]}, "c": {"300 K": [-13, -13, -13, -11], "600 K": [-24, -24, -24, -22], "900 K": [-32, -32, -32, -30]}}, "conductivity_over_relaxation_time_1e18_per_ohm_m_s": {"300 K": [200, 200, 210, 230], "600 K": [200, 200, 210, 230], "900 K": [200, 200, 210, 230]}, "conductivity_over_relaxation_time_by_axis_1e18_per_ohm_m_s": {"a": {"300 K": [60, 60, 61, 61], "600 K": [59, 59, 59, 61], "900 K": [58, 58, 58, 61]}, "c": {"300 K": [490, 490, 500, 570], "600 K": [490, 490, 500, 570], "900 K": [500, 500, 500, 570]}}, "undoped_seebeck_coefficient_microvolt_per_K": {"300 K": -12, "600 K": -21, "900 K": -28}, "undoped_seebeck_coefficient_with_scattering_by_density_of_states_microvolt_per_K": {"300 K": -4, "600 K": -11, "900 K": -19}, "undoped_seebeck_coefficient_by_axis_microvolt_per_K": {"a": {"300 K": -5, "600 K": -10, "900 K": -13}, "c": {"300 K": -13, "600 K": -24, "900 K": -32}}, "undoped_conductivity_over_relaxation_time_1e18_per_ohm_m_s": {"300 K": 200, "600 K": 200, "900 K": 200}, "undoped_conductivity_over_relaxation_time_by_axis_1e18_per_ohm_m_s": {"a": {"300 K": 60, "600 K": 59, "900 K": 58}, "c": {"300 K": 490, "600 K": 490, "900 K": 500}}, "undoped_carriers_of_each_sign_per_cm3": {"300 K": 5e+21, "600 K": 5.1e+21, "900 K": 5.1e+21}, "fermi_level_above_the_conduction_band_bottom_eV": {"300 K": [0.81, 0.81, 0.82, 0.9], "600 K": [0.8, 0.8, 0.81, 0.89], "900 K": [0.8, 0.8, 0.81, 0.89]}, "conductivity_mass_in_electron_masses": {"300 K": [0.91, 0.9, 0.9, 0.9], "600 K": [0.91, 0.91, 0.91, 0.91], "900 K": [0.91, 0.91, 0.91, 0.92]}, "seebeck_mass_in_electron_masses": {"300 K": [1.3, 1.3, 1.3, 1.1], "600 K": [1.2, 1.2, 1.2, 1.2], "900 K": [1.2, 1.2, 1.2, 1.2]}, "highest_power_factor_over_relaxation_time_1e10_W_per_m_K2_s": {"300 K": 2.8, "600 K": 9.3, "900 K": 17}, "doping_at_that_power_factor_per_cm3": {"300 K": 1e+17, "600 K": 1e+17, "900 K": 7e+20}, "seebeck_coefficient_at_that_power_factor_microvolt_per_K": {"300 K": -12, "600 K": -21, "900 K": -28}, "overlap_of_these_bands_eV": 2.0}, "structure": {"cell": {"a": 9.141, "c": 3.144}, "sites": [["Sc", "4g", 0.1742, 0.6742, 0], ["Rh", "2c", 0, 0.5, 0.5], ["Rh", "8j", 0.0717, 0.2152, 0.5], ["Ge", "2a", 0, 0, 0], ["B", "4g", 0.3761, 0.8761, 0]], "relaxed_in": "r²SCAN", "starting_structure": "a calculated one from the Materials Cloud three-dimensional crystals database, as copied in the data set Massive Atomic Diversity"}, "ground_state": {"method": "r²SCAN", "program": "dft", "energy_above_hull_meV_per_atom": 0, "magnetic_order": "none"}, "notes_on_the_results": {"notes": ["The bands are r²SCAN's, corrected by a fit to HSE06's own levels at 60 k-points. Near the edges the fit misses a point that is left out of it by about 16 meV, on average.", "The bands have an overlap of 2.00 eV, against an overlap of 1.52 eV in r²SCAN with spin–orbit coupling. A narrow gap or an overlap can change much with the method, and these results with it. HSE06 was made self-consistent on a thin k-mesh, which can widen a narrow gap by about 0.05 eV.", "Within 0.3 eV of their bottom, the conduction bands have minima at a point near k = (0.5, 0.21, 0.5) (4 valleys) and at R (2 valleys, shared by 2 bands, 0.28 eV higher). Here k is in the reciprocal axes of the conventional cell. Valleys with a barrier of under 15 meV between them count as one. Where two bands cross, the interpolation can make the crossing look like a valley.", "The sums count the calculated bands' states within 1.2 eV of the band edges, with BoltzTraP2's limit on the Fermi function's argument (fd._FD_XMAX) set to 60. For the second set, our script finds the mean squared velocity at each energy in bins of 0.005 meV, on up to eight randomly shifted k-meshes.", "BoltzTraP2 interpolated the bands from 1,594 k-points that symmetry leaves distinct, and misses further points in and around the overlap by about 2 meV. The crystal's lattice planes lie up to 9.1 Å apart, so each k-point near a band edge was put on a line of 12 across the zone, at right angles to those planes. As a check, the sums were repeated with lines of half as many, and on a coarser mesh of the interpolated bands, each time with other random shifts. That changes the given tables of Seebeck coefficients and conductivities by 3% or less, with a coefficient's size taken as at least 86 μV/K and at most 500.", "If the real crystal has a gap, even HSE06 may leave it too narrow or closed, since the structure was relaxed without one, which can move the bonds that set it.", "The undoped crystal's own electrons and holes change the coefficient by 10 μV/K or more up to 10²¹ per cm³ at 300 K, up to 10²¹ at 600 K and up to 10²¹ at 900 K, and the second set's often at heavier doping and lower temperature too. Those values hang on the overlap, and on giving electrons and holes the same relaxation time.", "The undoped values hang on the overlap, and the coefficient above all on the assumption that electrons and holes have the same relaxation time.", "The highest power factor is sought among the dopings of 10¹⁷ to 10²¹ per cm³ that give the coefficient the carriers' own sign, and leave the Fermi level within 0.5 eV of the overlap. At 300 and 600 K it is still rising at one of those limits. At 300, 600 and 900 K its coefficient is under 100 μV/K in size, so the carriers' own conduction of heat would leave a poor thermoelectric."]}, "run_times": {"this_property": ["r²SCAN+SOC single point with band energies, 19 runs (20 atoms, 224 k-points): from 31 s (bands at 8 k-points) to 80 s (bands at 51 k-points) on 16 vCPUs (AMD EPYC), summing to 18 min.", "Gaussian-process model of a hybrid's correction to the bands, 5 runs: 2 s each on 4 vCPUs (Intel Xeon), summing to 10 s.", "HSE06+SOC single point with band energies, 8 runs (20 atoms, 12 k-points, light settings): from 45 s to 91 s (both of those: bands at 6 k-points) on 32 vCPUs (AMD EPYC), summing to 8.3 min.", "r²SCAN+SOC single point with band energies, 17 runs (20 atoms, 224 k-points): from 58 s to 9.3 min (both of those: bands at 56 k-points) on 16 vCPUs (Intel Xeon), summing to 56 min.", "BoltzTraP2, band interpolation and Boltzmann transport, 3 runs (20 atoms, 30 bands): from 62 s (1,332 irreducible k-points) to 1.8 min (1,594 irreducible k-points) on 4 vCPUs (Intel Xeon), summing to 4.0 min.", "BoltzTraP2, band interpolation and search for valleys (20 atoms, 30 bands, 643 irreducible k-points): 10 s on 4 vCPUs (Intel Xeon).", "Together these used 25 vCPU-hours."]}}